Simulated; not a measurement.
{"reaction": "Ir(Me-amd)(cod) + NH3 → Ir(NH2)(cod) + HMe-amd", "what": "Exchange of Me-amd in (1,5-cyclooctadiene)(N,N'-dimethylacetamidinato)iridium with NH3, in the gas", "ligands": {"Me-amd": "N,N'-dimethylacetamidinato", "cod": "1,5-cyclooctadiene", "NH2": "amido"}, "about": "Each species is calculated as one uncharged molecule in vacuum, in its lowest form found, whatever its form in a real solid, liquid or vapour. Molecules are chosen to fill series, and some have never been made.", "series": ["Exchange of X in Ir(cod)X with NH3, in the gas"], "method": {"program": "The DFT code, in Gaussian basis sets, with all electrons and scalar relativity (X2C).", "structures": "Shapes, conformers and spins were searched with the learned potential OrbMol-v2. The lowest few of each spin were then relaxed in PBE0-D3(BJ), which also gave the harmonic vibrations. That used x2c-TZVPPall on C and H, and the energies' basis on other atoms.", "energies": "Single points on those structures, each with a search for lower electronic states, in x2c-TZVPPall (quadruple zeta from K on) with added diffuse functions, and with no counterpoise correction. Open shells are unrestricted, and so is a singlet where that lowers it. Each species has the spin that is lowest in ωB97M-V, which is the main method. ωB97M(2) is a double hybrid. Its second-order term can fail badly for a partly filled d shell, above all in the first row.", "CCSD(T)": "On restricted Hartree–Fock orbitals, in x2c-TZVPPall, plus MP2's change on going to x2c-QZVPPall with added diffuse functions. Hf to Hg instead have cc-pwCVTZ-PP and cc-pwCVQZ-PP, with core potentials. The valence is correlated, with any shells just under it, and the rest is frozen. It isn't extrapolated to a complete basis.", "thermal_terms": "An ideal gas at 1 bar, of rigid rotors with PBE0-D3(BJ)'s unscaled harmonic vibrations. The entropy of modes under about 100 cm⁻¹ is damped by Grimme's formula. Only one conformer counts, so entropies and free energies of floppy molecules are rough. All the methods share these terms, and the spin–orbit shift.", "charges_and_bond_orders": "Intrinsic charges and spin populations come from the DFT code's own form of intrinsic atomic orbitals, and bond orders are Wiberg–Mayer indices in similar orbitals.", "spin_orbit_coupling": "Its shift is that of self-consistent two-component PBE0, in a triple-zeta basis with spin–orbit core potentials on heavy atoms. A light degenerate radical has its first-order lowering instead, and a free F, Cl or Br atom has its hydride's shift plus that lowering (an atom's from the DFT code's built-in PBE atom)."}, "check_against_measurements": "This reaction counts as unchecked, as the check had too few cases like it. On 30 measured exchange enthalpies (nearly all the mean, per ligand, of replacing all of a centre's halides, methyls or hydrides with HF or water), ωB97M-V is off by a mean of 5 kJ/mol (11%), and passes the marks that were set beforehand.", "check_of_the_search": "Of 139 random reactions that were searched again, with 2.5 times the effort and other random starts, 0 of 263 species and 2 of 32 saddles came out over 4 kJ/mol lower. The largest fall in a barrier was 41 kJ/mol (13%). The reaction enthalpies moved by a mean of 0.1 kJ/mol (0.04%). That leaves out 1 whose repeat hadn't ended.", "doubts": ["Some of these results are doubtful; see the notes after them."], "products_less_reactants": {"enthalpy_at_298_K_kJ_per_mol": {"ωB97M-V": 153.6, "PBE0-D3(BJ)": 150.6, "r²SCAN-D4": 149.1, "ωB97M(2)": 166.3, "CCSD(T)": 160.3}, "agreement": "The 5 values agree on its sign. They span 17 kJ/mol, or 11% of ωB97M-V's.", "its_parts_kJ_per_mol": {"ωB97M-V electronic energy": 155.8, "spin–orbit shift": -1.7, "PBE0-D3(BJ) zero-point energy": 3.4, "heating to 298 K": -3.9}, "PBE0-D3(BJ)_entropy_at_298_K_J_per_mol_K": 42, "ωB97M-V_Gibbs_energy_at_1_bar_kJ_per_mol": {"298 K": 141, "500 K": 130, "700 K": 118}, "D3(BJ)_dispersion's_part_of_PBE0's_value_kJ_per_mol": 14.2}, "barrier": {"path": "One step, in the reactant's spin, in which one molecule of the co-reactant binds to the centre, and passes a hydrogen to the leaving ligand's donor atom. No other mechanism was searched, and one may be faster. Any complex of the two reactants isn't calculated here. Where a Lewis acid meets a base such as NH3 or H2O, the barrier from their complex can be higher by 100 kJ/mol or more.", "search": "It's the lowest found in 24 tries with the learned potential OrbMol-v2, refined in PBE0-D3(BJ). Only the potential's own saddle, which lies close by, was followed downhill to both sides.", "check_against_measurements": "This kind of step is unchecked, as the check had no such case. A check on 9 measured activation energies (of β-hydride elimination from alkyls of B, Al and Ga, and of the decay of SiH4, Si2H6 and GeH4) missed its marks, as only 5 gave a saddle in PBE0. With ωB97M-V added for such saddles, 9 of the same cases give one, and ωB97M-V is off by a mean of 10 kJ/mol (6.3%), and most on Si2H6, whose saddle lies under its products. Its changes between like molecules are 83% off, and too few are clear for a verdict.", "notes": ["The saddle lies below the separate reactants, which first bind to each other.", "In enthalpy the saddle lies below the separate products, so parting those takes more than this barrier."], "from_the_separate_reactants_to_the_saddle_without_tunnelling": {"enthalpy_at_298_K_kJ_per_mol": {"ωB97M-V": -8.4, "PBE0-D3(BJ)": -18.0, "r²SCAN-D4": -21.1, "ωB97M(2)": -7.9, "CCSD(T)": -7.8}, "agreement": "The 5 values agree on its sign. They span 13 kJ/mol, or 159% of ωB97M-V's.", "its_parts_kJ_per_mol": {"ωB97M-V electronic energy": -4.2, "spin–orbit shift": -0.3, "PBE0-D3(BJ) zero-point energy": 3.5, "heating to 298 K": -7.5}, "PBE0-D3(BJ)_entropy_at_298_K_J_per_mol_K": -180, "ωB97M-V_Gibbs_energy_at_1_bar_kJ_per_mol": {"298 K": 45, "500 K": 80, "700 K": 114}, "D3(BJ)_dispersion's_part_of_PBE0's_value_kJ_per_mol": -13.3}, "saddle_in_PBE0-D3(BJ)": {"imaginary_wavenumber_cm⁻¹": 1015, "breaking": [{"bond": "N–H", "length_Å": 1.27, "order": 0.46}, {"bond": "Ir–N", "length_Å": 3.238, "order": 0.0}], "forming": [{"bond": "N–H", "length_Å": 1.279, "order": 0.42}, {"bond": "Ir–N", "length_Å": 2.074, "order": 0.49}], "moving_hydrogen's_intrinsic_charge_e": 0.29, "centre's_intrinsic_charge_e": 0.67, "atoms_Å": "Ir 0.000 0.000 0.000; C 1.784 3.800 -1.944; N 1.049 2.818 -1.203; C 0.747 2.946 0.068; C 1.161 4.188 0.812; N 0.078 1.982 0.703; C -0.406 2.272 2.035; H 1.823 3.482 -2.987; H 1.323 4.795 -1.928; H 2.822 3.909 -1.605; H 1.449 3.961 1.837; H 2.000 4.670 0.316; H 0.340 4.908 0.849; H -1.305 1.688 2.223; H -0.685 3.320 2.159; H 0.318 2.024 2.822; C -1.474 -2.581 0.437; C -0.871 -2.310 1.817; C -0.266 -0.922 1.893; C 1.101 -0.651 1.666; C 2.123 -1.684 1.266; C 1.627 -2.575 0.123; C 0.675 -1.821 -0.784; C -0.733 -1.849 -0.651; H -1.514 -3.658 0.230; H -2.508 -2.228 0.424; H -0.118 -3.060 2.065; H -1.647 -2.406 2.579; H -0.788 -0.250 2.566; H 1.527 0.208 2.180; H 2.425 -2.290 2.130; H 3.018 -1.149 0.939; H 2.480 -2.927 -0.461; H 1.141 -3.471 0.511; H 1.063 -1.641 -1.786; H -1.315 -1.711 -1.562; N -0.274 0.794 -1.897; H 0.476 1.806 -1.736; H -1.215 1.151 -2.024; H -0.094 0.147 -2.655"}}, "rates": {"method": "Transition-state theory for this one path, with no tunnelling or recrossing, for a free precursor molecule in 100 Pa of the co-reactant. It's capped where the step or its reverse would outrun the collisions of hard spheres 5 Å across. Where the two bind by over about 90 kJ/mol, most of the precursor can be held as their complex, and reacts more slowly than this. It's the forward rate alone, in the high-pressure limit, so a small molecule at a reactor's pressure can be far slower, and a surface far faster. The rates aren't checked against measurements, and an error of 10 kJ/mol changes one 8-fold at 300 °C. The methods share their entropies, whose error can be tenfold too, and isn't in the spread.", "200 °C": {"log10_of_the_rate_per_s": {"ωB97M-V": -7.9, "PBE0-D3(BJ)": -7.5, "r²SCAN-D4": -7.4, "ωB97M(2)": -9.3, "CCSD(T)": -8.6}, "spread_across_methods_in_powers_of_ten": 1.9, "in_ωB97M-V": {"set_by": "the products' parting", "ΔH_kJ_per_mol": 153, "log10_of_the_prefactor_of_exp(−ΔH/RT)_per_s": 9.0}}, "300 °C": {"log10_of_the_rate_per_s": {"ωB97M-V": -4.8, "PBE0-D3(BJ)": -4.6, "r²SCAN-D4": -4.4, "ωB97M(2)": -6.0, "CCSD(T)": -5.5}, "spread_across_methods_in_powers_of_ten": 1.6, "in_ωB97M-V": {"set_by": "the products' parting", "ΔH_kJ_per_mol": 153, "log10_of_the_prefactor_of_exp(−ΔH/RT)_per_s": 9.1}}, "400 °C": {"log10_of_the_rate_per_s": {"ωB97M-V": -2.7, "PBE0-D3(BJ)": -2.5, "r²SCAN-D4": -2.4, "ωB97M(2)": -3.7, "CCSD(T)": -3.2}, "spread_across_methods_in_powers_of_ten": 1.3, "in_ωB97M-V": {"set_by": "the products' parting", "ΔH_kJ_per_mol": 153, "log10_of_the_prefactor_of_exp(−ΔH/RT)_per_s": 9.2}}}, "species": [{"species": "Ir(Me-amd)(cod)", "name": "(1,5-cyclooctadiene)(N,N'-dimethylacetamidinato)iridium", "formula": "C12H21IrN2", "spin": "singlet", "spins_tried": ["singlet", "triplet"], "starts_relaxed": {"by the learned potential": 54, "by DFT, until clearly higher": 2}, "in_PBE0-D3(BJ)": {"bonds_to_the_centre": [{"ligand": "Me-amd", "count": 1, "binds": "by 2 of its 2 possible donor atoms", "distances_Å": {"Ir–N": [2.069, 2.073]}, "sum_of_those_bonds'_orders": 0.87, "ligand's_intrinsic_charge_e": -0.33}, {"ligand": "cod", "count": 1, "binds": "by 4 of its 4 possible donor atoms", "distances_Å": {"Ir–C": [2.086, 2.09, 2.1, 2.105]}, "sum_of_those_bonds'_orders": 2.31, "ligand's_intrinsic_charge_e": -0.35}], "angles_degrees": {"N–Ir–N": [63], "N–Ir–cod": [148, 149]}, "centre's_charge_e": {"intrinsic": 0.67, "Bader": 0.71}, "dipole_moment_D": 2.66, "highest_filled_level_eV": -5.32, "orbital_gap_eV": 4.7, "zero_point_energy_kJ_per_mol": 825.4, "entropy_at_298_K_J_per_mol_K": 543, "strongest_harmonic_infrared_bands_[cm⁻¹,km/mol]": [[1272, 108], [1586, 208], [2992, 220], [3017, 108], [3063, 109]], "atoms_Å": "Ir 0.000 0.000 0.000; C 0.706 1.944 -2.558; N 0.532 1.618 -1.174; C 0.102 2.484 -0.266; C -0.143 3.929 -0.538; N -0.098 1.869 0.891; C -0.707 2.477 2.037; H 1.233 1.128 -3.053; H -0.245 2.089 -3.086; H 1.306 2.850 -2.696; H -0.393 4.473 0.369; H 0.740 4.382 -0.993; H -0.965 4.038 -1.250; H -0.669 1.773 2.868; H -1.760 2.739 1.878; H -0.176 3.380 2.357; C -1.704 -2.215 -1.081; C -1.842 -2.394 0.434; C -1.216 -1.235 1.186; C 0.116 -1.255 1.667; C 1.083 -2.391 1.457; C 1.133 -2.840 -0.008; C 0.824 -1.690 -0.946; C -0.472 -1.425 -1.448; H -1.715 -3.186 -1.592; H -2.569 -1.662 -1.456; H -1.387 -3.333 0.755; H -2.899 -2.469 0.698; H -1.922 -0.611 1.731; H 0.332 -0.648 2.545; H 0.847 -3.237 2.115; H 2.073 -2.037 1.756; H 2.123 -3.238 -0.235; H 0.433 -3.659 -0.184; H 1.663 -1.362 -1.556; H -0.533 -0.940 -2.421"}}, {"species": "NH3", "name": "ammonia", "formula": "H3N", "smiles": "N", "spin": "singlet"}, {"species": "Ir(NH2)(cod)", "name": "amido(1,5-cyclooctadiene)iridium", "formula": "C8H14IrN", "spin": "singlet", "spins_tried": ["singlet", "triplet"], "starts_relaxed": {"by the learned potential": 54, "by DFT, until clearly higher": 3}, "in_PBE0-D3(BJ)": {"bonds_to_the_centre": [{"ligand": "NH2", "count": 1, "distances_Å": {"Ir–N": 1.942}, "bond_order": 0.75, "relaxed_force_constant_N_per_m": 322, "ligand's_intrinsic_charge_e": -0.43}, {"ligand": "cod", "count": 1, "binds": "by 4 of its 4 possible donor atoms", "distances_Å": {"Ir–C": [2.025, 2.054, 2.112, 2.118]}, "sum_of_those_bonds'_orders": 2.54, "ligand's_intrinsic_charge_e": -0.28}], "angles_degrees": {"N–Ir–cod": [147]}, "centre's_charge_e": {"intrinsic": 0.71, "Bader": 0.63}, "dipole_moment_D": 0.82, "highest_filled_level_eV": -5.69, "orbital_gap_eV": 4.22, "zero_point_energy_kJ_per_mol": 546.7, "entropy_at_298_K_J_per_mol_K": 417, "strongest_harmonic_infrared_bands_[cm⁻¹,km/mol]": [[637, 81], [3020, 89], [3063, 76], [3099, 68], [3126, 65]], "atoms_Å": "Ir 0.000 0.000 0.000; N -0.711 -1.669 0.693; H -0.230 -2.559 0.716; H -1.339 -1.631 1.488; C 2.231 -0.423 -1.859; C 1.655 0.913 -2.353; C 0.356 1.273 -1.654; C 0.330 2.035 -0.462; C 1.542 2.634 0.211; C 2.596 1.566 0.489; C 1.939 0.205 0.648; C 1.834 -0.738 -0.440; H 3.324 -0.436 -1.959; H 1.857 -1.233 -2.489; H 1.485 0.855 -3.429; H 2.380 1.718 -2.207; H -0.519 1.322 -2.298; H -0.600 2.573 -0.269; H 1.212 3.066 1.159; H 1.960 3.462 -0.375; H 3.333 1.523 -0.316; H 3.154 1.811 1.394; H 2.043 -0.231 1.640; H 1.917 -1.795 -0.184"}}, {"species": "HMe-amd", "name": "N,N'-dimethylacetamidine", "formula": "C4H10N2", "smiles": "CN=C(C)NC", "spin": "singlet"}], "notes_on_the_results": {"doubts": ["By the learned potential, Ir(NH2)(cod) has a rearranged form, with 1 C–H bond broken, that is about 12 kJ/mol lower. The values are for the intact form."]}, "run_times": ["search over shapes, conformers and spins, with the learned potential OrbMol-v2, 4 runs (4 to 36 atoms): 11 to 403 s each on 4 vCPUs (AMD EPYC).", "PBE0-D3(BJ) relaxations and vibrations, in the DFT code, 2 runs (24 to 36 atoms): 476 to 534 s each on 16 vCPUs (AMD EPYC).", "single points in four functionals, with PBE0's charges and bond orders, in the DFT code, 3 runs (24 to 40 atoms): 303 to 448 s each on 16 vCPUs (AMD EPYC).", "PBE0-D3(BJ) relaxations and vibrations, in the DFT code, 2 runs (4 to 16 atoms): 7 to 44 s each on 4 vCPUs (AMD EPYC).", "single points in four functionals, with PBE0's charges and bond orders, in the DFT code, 2 runs (4 to 16 atoms): 15 to 51 s each on 4 vCPUs (AMD EPYC).", "PBE0 single points without and with spin–orbit coupling, in the DFT code, 2 runs (36 to 40 atoms): 31 to 36 s each on 16 vCPUs (AMD EPYC).", "CCSD(T) in a triple-zeta basis, and MP2 in a quadruple-zeta one, in the DFT code, 3 runs (24 to 40 atoms): 38 to 221 s each on one H200.", "PBE0 single points without and with spin–orbit coupling, in the DFT code, 2 runs (4 to 16 atoms): 3 to 6 s each on 4 vCPUs (AMD EPYC).", "CCSD(T) in a triple-zeta basis, and MP2 in a quadruple-zeta one, in the DFT code (4 atoms): 3 s on 4 vCPUs (AMD EPYC).", "PBE0 single points without and with spin–orbit coupling, in the DFT code (24 atoms): 25 s on 8 vCPUs (AMD EPYC).", "CCSD(T) in a triple-zeta basis, and MP2 in a quadruple-zeta one, in the DFT code (16 atoms): 42 s on 16 vCPUs (AMD EPYC).", "search for the saddle point, with the learned potential OrbMol-v2 (40 atoms): 1,394 s on 4 vCPUs (AMD EPYC).", "PBE0-D3(BJ) saddle search and vibrations, in the DFT code (40 atoms): 612 s on 16 vCPUs (AMD EPYC)."]}